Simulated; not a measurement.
{"formula": "Sn2As2Te5", "space_group": "P-3m1", "property": "electronic permittivity and Born charges", "method": {"name": "HSE06 perturbation theory, with the ions held, on the structure from r²SCAN+rVV10", "program": "dft", "known_error": "In our tests of HSE06 on 19 crystals without moments, the electronic permittivity was typically 2% from the measured one, and at worst 35% too low."}, "notes": ["The remaining notes are on the crystal's structure and ground state.", "With spin–orbit coupling a gap in r²SCAN+rVV10 is usually too narrow, so it needn't be nearer the real one than the gap without."], "caution": "Some of these results are doubtful; see the notes after them.", "structure": {"cell": {"a": 4.239, "c": 17.031}, "sites": [["Sn", "2d", "1/3", "2/3", 0.1148], ["As", "2c", 0, 0, 0.3325], ["Te", "1a", 0, 0, 0], ["Te", "2d", "1/3", "2/3", 0.419], ["Te", "2d", "1/3", "2/3", 0.7739]], "relaxed_in": "r²SCAN+rVV10", "starting_structure": "a calculated one, made by putting other elements into a structure from the Materials Project or the Crystallography Open Database and relaxing it with the learned potential PET-OMat"}, "values": {"electronic_permittivity": null, "refractive_index": null, "principal_refractive_indices": null, "birefringence": null, "reflectance_below_the_gap": null, "electronic_polarisability_Å3_per_formula_unit": null, "electronic_permittivity_tensor": null, "born_charges_e": null}, "ground_state": {"method": "r²SCAN+rVV10", "program": "dft", "energy_above_hull_meV_per_atom": 34, "magnetic_order": "none"}, "notes_on_the_results": {"notes": ["The numbers that follow are only as calculated, and are too unsure to count as results. The response to a field didn't converge with the k-points of our usual mesh, and no finer one was run.", "Electronic permittivity ε∞, with the ions held: 54.89 in the plane of a and b and 37.31 along c, with a mean of 49.03. Well below the gap and above the vibrations, the mean gives a refractive index of 7.002, and the birefringence is 1.300, with the lower index for a field along c.", "Born charges in e, as means over directions: Sn +6.96, As +10.20 (principal values +3.80, +13.40 and +13.40), Te1 −7.80, Te2 −5.52 (principal values −8.12, −8.12 and −0.32), Te3 −7.74 (principal values −8.54, −8.54 and −6.14).", "Where the gap without exact exchange is narrow or closed, as it is here, HSE06's electronic permittivity can be far off.", "Spin–orbit coupling closes the gap in r²SCAN+rVV10, so these values, which leave it out, may be far off.", "The structure's stability wasn't tested in HSE06. In r²SCAN+rVV10 a vibration at Γ is imaginary, at 54i cm⁻¹.", "The remaining notes are on the crystal's structure and ground state.", "In r²SCAN+rVV10, a gap as narrow as this crystal's is often half the real one, or less."]}, "run_times": {"this_property": ["HSE06 single point (9 atoms, 36 k-points): 9 s on 16 vCPUs (AMD EPYC).", "HSE06 DFPT permittivity and Born charges with their ground state (9 atoms, 36 k-points): 4.2 min on 32 vCPUs (AMD EPYC).", "Together these used 2.3 vCPU-hours."]}}